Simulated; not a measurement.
{"formula": "Ca2PdSi3", "space_group": "Fmmm", "property": "electric field gradients and quadrupole couplings", "method": {"name": "r²SCAN", "program": "our DFT code", "known_error": "In our tests on 74 crystals, 83 quadrupole couplings of various elements lay typically 10% from the measured ones, and within 25% four times in five, though small ones can be far off."}, "notes": ["The gradients are for atoms at rest. Vzz is the tensor's principal value of largest size. A coupling is the size of eQVzz/h, for the isotope's tabulated quadrupole moment Q (Stone, IAEA, INDC(NDS)-0833, 2021). A site's number counts its element's sites in the structure's order.", "The gradient at Pd is what is left of large parts that cancel. In our repeats of gradients over 0.3 × 10²¹ V/m² that passed our other checks, our DFT code's and VASP's sizes differed by over a quarter at 3 of 36 sites of Pd and 12 of 55 of Pt."], "caution": "Some of these results are doubtful; see the notes after them.", "structure": {"cell": {"a": 8.188, "b": 8.584, "c": 14.185}, "sites": [["Ca", "8f", 0.25, 0.25, 0.25], ["Ca", "8h", 0, 0.2461, 0], ["Pd", "8i", 0, 0, 0.1672], ["Si", "8i", 0, 0, 0.3345], ["Si", "16n", 0.2484, 0, 0.4171]], "relaxed_in": "r²SCAN", "starting_structure": "a calculated one from the Open Quantum Materials Database"}, "values": {"sites": {"Ca1": {"Vzz_1e21_V_per_m2": 0.95, "asymmetry": 0.93, "Vzz_axis": "along c", "isotope": "43Ca", "quadrupole_coupling_size_MHz": 0.938, "highest_NQR_line_MHz": 0.182}, "Ca2": {"Vzz_1e21_V_per_m2": 0.71, "asymmetry": 0.61, "Vzz_axis": "along a", "isotope": "43Ca", "quadrupole_coupling_size_MHz": 0.698, "highest_NQR_line_MHz": 0.144}, "Pd": {"Vzz_1e21_V_per_m2": 14.6, "asymmetry": 0.03, "isotope": "105Pd", "quadrupole_coupling_size_MHz": 233, "highest_NQR_line_MHz": 69.9}, "Si1": {"Vzz_1e21_V_per_m2": -2.36, "asymmetry": 0.43}, "Si2": {"Vzz_1e21_V_per_m2": -2.17, "asymmetry": 0.31}}}, "ground_state": {"method": "r²SCAN", "program": "our DFT code", "energy_above_hull_meV_per_atom": 13, "magnetic_order": "none"}, "notes_on_the_results": {"notes": ["At Pd, Si1 and Si2, a coarser mesh of k-points may change the gradient by up to a quarter, or by 0.04 × 10²¹ V/m² where it is small.", "Where the asymmetry is near 1, Vzz's sign and axis say little.", "The remaining notes are on the crystal's structure and ground state.", "The crystal lies 13 meV per atom above another structure of this formula, one built by analogy with a form of Ca₂PdGe₃, in space group P6/mmm."]}, "run_times": {"this_property": ["Our DFT code, r²SCAN single point with electric field gradients, 2 runs (12 atoms): 7 s (360 k-points) and 12 s (864 k-points) on 16 vCPUs (AMD EPYC)."]}}